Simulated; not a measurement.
{"formula": "Pd2Au", "space_group": "I4/mmm", "property": "plasma frequency and Fermi velocity", "method": {"name": "r²SCAN", "program": "The DFT code and BoltzTraP2 26.3.1", "known_error": "In our tests on 28 metals, its plasma frequencies missed the measured ones by 13% in the median and were mostly too high, most of all in the magnets Fe and FeSn, at 1.7 and 2.6 times the measured."}, "notes": ["BoltzTraP2 interpolated the bands from 918 irreducible k-points. The sums over the Fermi surface are at 300 K, without spin–orbit coupling. The plasma frequency is Drude's, unscreened. All electrons are taken to have one mean free path λ, which isn't calculated. Correlations that make electrons heavier are left out."], "structure": {"cell": {"a": 2.806, "c": 12.017}, "sites": [["Pd", "4e", 0, 0, 0.3302], ["Au", "2a", 0, 0, 0]], "relaxed_in": "r²SCAN", "starting_structure": "a calculated one from the Alexandria database"}, "values": {"plasma_frequency_eV": 5.78, "rms_fermi_velocity_1e5_m_per_s": 4.1, "resistivity_times_mean_free_path_1e-16_ohm_m2": 7.87, "lowest_plasma_frequency_eV": 5.39, "highest_plasma_frequency_eV": 5.96, "resistivity_times_mean_free_path_along_best_axis_1e-16_ohm_m2": 7.33, "resistivity_times_mean_free_path_along_worst_axis_1e-16_ohm_m2": 9.2}, "ground_state": {"method": "r²SCAN", "program": "dft", "energy_above_hull_meV_per_atom": 23, "magnetic_order": "none"}, "notes_on_the_results": {"notes": ["The plasma frequency is 5.96 eV in the ab plane and 5.39 along c, with a root mean square of 5.78. On their own k-mesh, these sums have 1.20 states per eV and atom at the Fermi level.", "The resistivity times λ is 7.33 × 10⁻¹⁶ Ω m² in the ab plane and 9.20 along c, with a harmonic mean of 7.87.", "The remaining notes are on the crystal's structure and ground state.", "Another structure of this formula, one from Alexandria in space group Immm, lies 10 meV per atom below the crystal."]}, "run_times": {"this_property": ["r²SCAN single point with band energies, 5 runs (3 atoms, 1,125 k-points): from 8 s (bands at 157 k-points) to 16 s (bands at 918 k-points) on 4 vCPUs (AMD EPYC), summing to 57 s.", "BoltzTraP2, band interpolation and Boltzmann transport, 3 runs (3 atoms, 7 bands): from 11 s (157 irreducible k-points) to 26 s (918 irreducible k-points) on 4 vCPUs (AMD EPYC), summing to 55 s.", "Together these used 7.5 vCPU-minutes."]}}